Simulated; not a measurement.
{"material": "amorphous SiO₂/largely crystalline HfO₂ with an oxide layer of 75% B and 25% Ce", "family": "dipole layers between amorphous silica and largely crystalline hafnia", "design": {"dopant": "B", "codopant": "Ce", "share": 25}, "added_cations_1e14_per_cm2": {"B": 5.44, "Ce": 1.81}, "method": "Learned potentials made this structure. NEP89 quenched the two films, and PET-MAD relaxed them, and then, with every mass set to 25 u, melted the middle of the stack at 5000 K, held it at 3200 K for 4.5 ps, cooled it to 1400 K in 9 ps and then to 100 K, and relaxed it. r²SCAN at 500 eV (PAW, Γ point, dipole correction) then relaxed it for up to 12 steps, towards 0.12 eV/Å. Atoms tagged 0 stayed where the potentials put them, and those tagged 2 moved as one body. The undoped stacks' and crystalline oxides' values were calculated beforehand in the DFT code, with the same PAW files. A threshold shift is the vacuum step of a blank, which is the same stack with a layer of HfO₂, less this stack's.", "check_against_measurements": "This method missed its check: for six elements, differences between mean shifts were 0.32 V off, where 0.25 was allowed and predicting no change gives 0.44. That supports a large change's direction, and not its size. The other quantities are unchecked. No measured shift was compared for B. No measured shift was compared for Ce.", "limits": "There is no silicon channel, gate metal or fixed charge, and the layer was put at the interface by hand. The potentials have no explicit long-range electrostatics. PET-MAD's energies favour large dipoles more than r²SCAN's do, so it probably exaggerates differences between layers. The slab's free faces can set its gap. The melt's height is fixed by an assumed volume for each oxide, which the added thickness mostly repeats.", "note": "This is one small glass. Its step scatters from glass to glass by 0.6 to 1.2 V, depending on the layer, so only the mean of many is a prediction. A state's shares are as the DFT code divides it among the atoms, and another division would give other shares.", "zero_of_the_shifts": "The blank only adds HfO₂ to HfO₂, which should shift nothing, yet its vacuum step lies 0.26 ± 0.05 V from that of the stack with no layer, for an unknown cause. So the zero of these shifts is unsure by about that much, and those from the blank were mostly more negative than the measured ones.", "threshold_shift_of_all_cells_V": {"mean": -0.508, "standard_error": 0.073, "cells": 122, "mean_from_the_stack_with_no_layer": -0.241}, "r2SCAN": {"vacuum_step_hafnia_less_silica_eV": -2.029, "slab_gap_eV": 2.087, "highest_filled_state_shares": {"Si": 0.02, "O": 0.86, "Hf": 0.0, "B": 0.01, "Ce": 0.1}, "lowest_empty_state_shares": {"Si": 0.0, "O": 0.06, "Hf": 0.01, "B": 0.0, "Ce": 0.93}, "threshold_shift_V": -0.276, "largest_force_left_eV_per_angstrom": 0.105, "dopants": {"B": {"effective_coordination_number": 2.96, "oxygen_bond_angstrom": 1.369, "share_of_its_oxygens_on_Si": 0.59, "share_of_its_oxygens_on_Hf": 0.35}, "Ce": {"effective_coordination_number": 5.23, "oxygen_bond_angstrom": 2.19, "share_of_its_oxygens_on_Si": 0.45, "share_of_its_oxygens_on_Hf": 0.45}}, "Si_O_Si_bridges": 38, "oxygens_on_one_Si": 20, "O_O_bonds": 0}, "structure_from_the_learned_potentials": {"cell_angstrom": [10.5, 10.5, 29.0], "elements": "Si O Si Si Si O O Si O O Si O O O O O Si O Si O O O O Si O Si Si O O O O Si O O O Si Si Si O O O Si Si Si Si O Si O O O O O O Si O O Si O O O O O O O O O Si O O Si O O Hf Hf O O O O Hf O Hf O O O O O O O Hf O O O O Hf Hf O O O Hf Hf O O Hf Hf O O O Hf O O O O O O O Hf Hf O Hf O O O O O O O O Hf O Hf O Hf Hf O O Hf O Hf O Hf O Hf Hf O O O O O B O Ce B B O O Ce O O O B B O B O O", "tags": "000101000001100001110101011000110100001110110110101011000011010011101011212221211122111211212222122122212211221122212211112211121211211221221111111111111111111111111", "positions_angstrom": [[4.517, 4.554, 6.248], [3.075, 4.313, 6.941], [4.161, 9.939, 6.265], [7.076, 1.738, 16.131], [8.043, 7.101, 6.33], [3.325, 5.91, 11.222], [4.951, 3.144, 5.591], [3.866, 0.668, 8.746], [1.1, 3.578, 8.608], [8.564, 9.489, 8.696], [5.426, 1.963, 6.608], [9.634, 0.52, 10.729], [0.116, 2.057, 12.667], [9.339, 2.092, 8.336], [1.422, 2.11, 6.5], [8.844, 5.83, 5.734], [1.598, 0.598, 7.081], [5.432, 5.428, 17.951], [2.2, 5.876, 12.413], [7.942, 9.038, 11.105], [9.036, 8.365, 6.392], [4.42, 3.67, 10.434], [6.899, 2.22, 7.174], [7.285, 7.817, 15.16], [2.257, 0.732, 8.56], [4.766, 5.211, 10.857], [9.208, 9.514, 10.224], [7.51, 6.721, 7.828], [4.508, 1.939, 7.962], [8.569, 0.456, 6.439], [4.154, 10.014, 13.828], [0.987, 8.785, 11.966], [5.689, 4.797, 7.355], [3.915, 10.268, 16.475], [2.621, 10.382, 6.046], [6.006, 6.187, 8.127], [9.541, 4.578, 6.45], [8.461, 1.982, 6.955], [7.454, 4.566, 13.698], [5.783, 5.164, 12.114], [0.123, 8.675, 10.55], [9.264, 9.726, 7.229], [3.739, 2.344, 11.06], [4.418, 0.483, 15.124], [1.624, 3.633, 7.055], [1.188, 4.597, 12.312], [9.777, 0.679, 12.365], [5.227, 0.574, 5.793], [5.564, 5.982, 9.672], [0.638, 4.596, 6.19], [2.136, 2.506, 11.097], [5.017, 7.252, 7.406], [8.284, 0.723, 12.967], [1.797, 6.663, 16.566], [9.304, 4.631, 8.083], [4.519, 5.859, 5.257], [5.155, 7.275, 5.78], [0.322, 10.137, 7.274], [6.891, 8.337, 13.709], [6.055, 0.897, 15.136], [6.736, 7.377, 5.396], [9.287, 10.479, 18.592], [4.384, 8.617, 5.358], [4.37, 9.854, 7.904], [8.871, 7.199, 15.106], [10.063, 3.479, 10.573], [0.758, 3.17, 11.661], [8.979, 3.137, 5.933], [1.856, 7.772, 17.799], [10.008, 3.449, 8.968], [4.37, 2.019, 12.512], [6.937, 3.404, 16.269], [3.63, 2.907, 22.223], [2.094, 1.499, 19.61], [8.873, 1.496, 21.738], [3.632, 1.535, 23.697], [1.883, 4.025, 21.921], [8.927, 7.867, 18.153], [0.131, 2.91, 22.218], [6.864, 1.139, 17.648], [5.442, 1.514, 19.617], [3.965, 0.201, 19.366], [5.379, 1.496, 21.737], [3.628, 6.794, 23.668], [3.458, 7.936, 20.001], [0.54, 6.692, 15.579], [3.693, 2.579, 20.221], [1.885, 9.281, 21.909], [5.304, 6.675, 19.547], [3.469, 5.427, 19.491], [7.131, 4.355, 23.742], [0.246, 7.955, 19.984], [3.627, 4.352, 23.743], [0.134, 8.165, 22.189], [5.379, 5.503, 23.307], [8.879, 4.022, 21.926], [7.095, 7.862, 20.038], [3.636, 9.591, 23.727], [8.883, 0.24, 23.315], [6.949, 4.054, 18.377], [5.378, 4.023, 21.931], [0.133, 4.355, 23.736], [7.133, 8.161, 22.193], [3.487, 9.239, 18.16], [0.13, 6.795, 23.661], [5.376, 6.75, 21.715], [1.647, 10.268, 18.624], [8.773, 6.428, 19.511], [5.388, 9.279, 21.912], [1.883, 6.754, 21.711], [9.729, 3.782, 15.918], [5.314, 3.65, 13.91], [7.128, 1.537, 23.699], [0.135, 9.592, 23.727], [0.132, 1.536, 23.688], [8.699, 1.519, 19.652], [3.635, 8.162, 22.191], [7.128, 6.795, 23.67], [3.727, 4.258, 17.778], [2.126, 2.947, 18.216], [0.175, 1.924, 16.845], [0.067, 5.299, 19.498], [8.875, 6.751, 21.712], [7.137, 9.592, 23.732], [7.038, 2.783, 20.107], [5.14, 2.91, 18.166], [0.202, 2.319, 19.954], [1.882, 5.503, 23.3], [1.676, 5.32, 17.478], [7.128, 2.908, 22.224], [8.82, 3.071, 18.418], [0.058, 9.089, 18.129], [8.88, 5.502, 23.302], [3.828, 1.974, 14.799], [7.025, 0.216, 19.972], [5.386, 0.24, 23.316], [1.886, 1.498, 21.736], [0.205, 3.688, 17.92], [8.883, 9.28, 21.91], [1.886, 0.241, 23.313], [7.059, 5.399, 19.895], [1.763, 6.491, 19.655], [8.011, 5.029, 15.542], [0.055, 9.798, 12.873], [7.218, 9.036, 16.192], [3.177, 6.834, 15.776], [3.696, 4.554, 15.81], [4.764, 9.121, 11.758], [9.682, 2.366, 16.053], [8.362, 5.404, 17.634], [7.2, 9.324, 18.262], [4.482, 2.609, 13.756], [10.07, 7.681, 15.59], [10.35, 8.873, 16.139], [2.458, 9.484, 12.088], [6.617, 9.957, 12.475], [8.62, 1.598, 15.631], [4.198, 0.976, 10.286], [5.207, 8.195, 18.162], [3.406, 5.626, 15.064], [3.751, 9.518, 12.544], [3.103, 5.628, 13.743], [6.201, 4.456, 13.205], [1.291, 7.235, 12.442], [6.581, 6.439, 15.572]]}, "structure_after_r2SCAN": {"cell_angstrom": [10.5, 10.5, 29.0], "elements": "Si O Si Si Si O O Si O O Si O O O O O Si O Si O O O O Si O Si Si O O O O Si O O O Si Si Si O O O Si Si Si Si O Si O O O O O O Si O O Si O O O O O O O O O Si O O Si O O Hf Hf O O O O Hf O Hf O O O O O O O Hf O O O O Hf Hf O O O Hf Hf O O Hf Hf O O O Hf O O O O O O O Hf Hf O Hf O O O O O O O O Hf O Hf O Hf Hf O O Hf O Hf O Hf O Hf Hf O O O O O B O Ce B B O O Ce O O O B B O B O O", "tags": "000101000001100001110101011000110100001110110110101011000011010011101011212221211122111211212222122122212211221122212211112211121211211221221111111111111111111111111", "positions_angstrom": [[4.517, 4.554, 6.248], [3.075, 4.313, 6.941], [4.161, 9.939, 6.265], [6.368, 1.895, 16.32], [8.043, 7.101, 6.33], [3.197, 5.933, 11.258], [4.951, 3.144, 5.591], [3.866, 0.668, 8.746], [1.1, 3.578, 8.608], [8.564, 9.489, 8.696], [5.426, 1.963, 6.608], [9.483, 0.524, 10.778], [0.002, 2.044, 12.691], [9.339, 2.092, 8.336], [1.422, 2.11, 6.5], [8.844, 5.83, 5.734], [1.598, 0.598, 7.081], [4.576, 5.57, 18.093], [2.055, 5.904, 12.435], [7.761, 9.087, 11.096], [9.036, 8.365, 6.392], [4.272, 3.686, 10.42], [6.899, 2.22, 7.174], [6.508, 7.897, 15.242], [2.257, 0.732, 8.56], [4.624, 5.23, 10.839], [9.063, 9.524, 10.251], [7.51, 6.721, 7.828], [4.508, 1.939, 7.962], [8.569, 0.456, 6.439], [3.658, 10.028, 13.895], [0.795, 8.767, 11.964], [5.689, 4.797, 7.355], [3.167, 10.419, 16.476], [2.621, 10.382, 6.046], [6.006, 6.187, 8.127], [9.541, 4.578, 6.45], [8.461, 1.982, 6.955], [7.017, 4.486, 13.882], [5.593, 5.157, 12.129], [-0.061, 8.658, 10.564], [9.264, 9.726, 7.229], [3.648, 2.338, 11.058], [3.809, 0.567, 15.132], [1.624, 3.633, 7.055], [1.122, 4.562, 12.35], [9.638, 0.675, 12.413], [5.227, 0.574, 5.793], [5.479, 5.974, 9.664], [0.638, 4.596, 6.19], [2.042, 2.451, 11.126], [5.017, 7.252, 7.406], [8.158, 0.732, 13.045], [1.041, 6.76, 16.67], [9.304, 4.631, 8.083], [4.519, 5.859, 5.257], [5.155, 7.275, 5.78], [0.322, 10.137, 7.274], [6.399, 8.525, 13.792], [5.404, 1.02, 15.334], [6.736, 7.377, 5.396], [8.454, 10.565, 18.816], [4.384, 8.617, 5.358], [4.37, 9.854, 7.904], [8.09, 7.272, 15.347], [10.025, 3.477, 10.572], [0.677, 3.142, 11.693], [8.979, 3.137, 5.933], [1.06, 7.893, 17.89], [10.008, 3.449, 8.968], [4.279, 2.016, 12.522], [6.172, 3.545, 16.45], [2.745, 3.018, 22.37], [1.226, 1.603, 19.742], [7.988, 1.607, 21.885], [2.747, 1.646, 23.844], [0.998, 4.136, 22.068], [8.071, 8.005, 18.314], [-0.754, 3.022, 22.365], [6.186, 1.322, 17.849], [4.57, 1.642, 19.79], [3.152, 0.333, 19.368], [4.494, 1.608, 21.884], [2.743, 6.906, 23.815], [2.59, 8.054, 20.158], [-0.2, 6.861, 15.675], [2.818, 2.666, 20.376], [1.0, 9.393, 22.056], [4.426, 6.814, 19.692], [2.62, 5.539, 19.646], [6.246, 4.467, 23.888], [-0.597, 8.093, 20.124], [2.742, 4.464, 23.89], [-0.752, 8.276, 22.336], [4.494, 5.614, 23.454], [7.994, 4.133, 22.073], [6.217, 7.987, 20.178], [2.751, 9.702, 23.874], [7.998, 0.352, 23.462], [6.096, 4.186, 18.542], [4.493, 4.134, 22.078], [-0.752, 4.466, 23.883], [6.248, 8.273, 22.34], [2.657, 9.41, 18.14], [-0.755, 6.906, 23.808], [4.491, 6.861, 21.862], [0.827, 10.378, 18.73], [7.909, 6.556, 19.657], [4.503, 9.391, 22.059], [0.998, 6.866, 21.858], [9.015, 3.91, 16.163], [4.77, 3.798, 13.949], [6.243, 1.648, 23.846], [-0.75, 9.704, 23.874], [-0.753, 1.647, 23.835], [7.822, 1.644, 19.777], [2.75, 8.274, 22.338], [6.243, 6.906, 23.817], [2.896, 4.375, 17.916], [1.302, 3.079, 18.396], [-0.656, 2.009, 17.138], [-0.769, 5.457, 19.64], [7.99, 6.862, 21.859], [6.252, 9.703, 23.879], [6.16, 2.911, 20.262], [4.302, 3.027, 18.317], [-0.65, 2.438, 20.11], [0.997, 5.614, 23.447], [0.87, 5.438, 17.599], [6.243, 3.02, 22.371], [7.982, 3.268, 18.643], [-0.774, 9.206, 18.294], [7.995, 5.614, 23.449], [3.263, 2.043, 14.658], [6.147, 0.335, 20.131], [4.5, 0.352, 23.463], [1.001, 1.61, 21.883], [-0.612, 3.838, 18.153], [7.998, 9.391, 22.057], [1.001, 0.352, 23.46], [6.193, 5.529, 20.058], [0.954, 6.653, 19.798], [7.296, 5.141, 15.715], [-0.114, 9.773, 12.905], [6.279, 9.032, 16.344], [2.433, 6.908, 15.901], [2.943, 4.626, 15.939], [4.555, 9.26, 11.847], [8.938, 2.486, 16.276], [7.501, 5.562, 17.799], [6.354, 9.448, 18.406], [4.084, 2.664, 13.739], [9.292, 7.804, 15.756], [9.516, 9.006, 16.304], [2.241, 9.492, 11.978], [6.434, 10.084, 12.423], [7.886, 1.761, 15.772], [4.178, 0.997, 10.285], [4.33, 8.339, 18.314], [2.816, 5.732, 15.188], [3.47, 9.582, 12.574], [2.854, 5.819, 13.84], [5.803, 4.476, 13.287], [1.097, 7.223, 12.421], [5.794, 6.477, 15.495]]}, "run_times": ["melt and quench of 2 cells with the learned potential PET-MAD, 64 runs (165 atoms): 2,127 to 4,550 s each on 4 vCPUs (AMD EPYC, Intel Xeon).", "r²SCAN relaxation, 126 runs (165 atoms): 375 to 9,217 s each on 16 vCPUs (AMD EPYC, Intel Xeon).", "HSE06 single point, 3 runs (165 atoms): 893 to 955 s each on 16 vCPUs (Intel Xeon).", "r²SCAN relaxation, with no result as it passed its time limit: 21,604 s on 16 vCPUs (Intel Xeon)."]}